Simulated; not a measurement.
{"formula": "K2CaCdAs2", "space_group": "P-4m2", "property": "spin–orbit splittings at the band edges", "method": {"name": "r²SCAN with spin–orbit coupling", "program": "dft", "known_error": "In our tests on 11 semiconductors with no atom heavier than tellurium, r²SCAN's split-off energies were typically 5% under the measured ones (in Carrier and Wei, arXiv:cond-mat/0403409), while its gaps are usually too narrow, and its spin splittings have had only one test against measurement (Sakano et al., arXiv:1205.3005)."}, "notes": ["The bands, and so the gap, were made self-consistent with spin–orbit coupling, with no atom moved."], "caution": "The crystal's structure or ground state is in some doubt; see the notes after the results.", "structure": {"cell": {"a": 4.722, "c": 7.823}, "sites": [["K", "2g", 0, 0.5, 0.3606], ["Ca", "1a", 0, 0, 0], ["Cd", "1b", 0.5, 0.5, 0], ["As", "2g", 0, 0.5, 0.7934]], "relaxed_in": "r²SCAN+rVV10", "starting_structure": "a calculated one from the Open Quantum Materials Database"}, "values": {"r²SCAN_gap_without_the_coupling_eV": 1.13, "r²SCAN_gap_with_the_coupling_eV": 1.06, "valence_top_at": "Z", "conduction_bottom_at": "Γ", "valence_spin_splitting_meV": 0, "valence_spin_splitting_coefficient_α_eV_Å": "under 0.05", "conduction_spin_splitting_meV": 0, "conduction_spin_splitting_coefficient_α_eV_Å": 0.05}, "ground_state": {"method": "r²SCAN+rVV10", "program": "dft", "energy_above_hull_meV_per_atom": 0, "magnetic_order": "none"}, "notes_on_the_results": {"notes": ["Without the coupling, neither edge is a threefold level that lies clear of the other bands, so no split-off energy is given.", "Spins at the valence edge: the band's two branches lie within 1 meV of each other. Near Z they have no splitting that is linear in k, or one with a coefficient under 0.05 eV Å. The fit gives about 0.036, which is too small to be resolved here.", "Spins at the conduction edge: the band's two branches lie within 1 meV of each other. Near Γ they part by 2αk, with a linear coefficient α of 0.05 eV Å across [0 0 1] and next to nothing along it. The spins turn the opposite way to k as k goes round the point, in Dresselhaus's pattern. Their component along any one axis makes up at most 50% of their squared length, with each direction of k weighted by its splitting squared. Rashba's pattern makes up 0% of the spins' squared length, with the same weights.", "The remaining notes are on the crystal's structure and ground state.", "At its size, the gap in r²SCAN+rVV10 is typically 20 to 40% too narrow, by our tests, and can be under half the real one."]}, "run_times": {"this_property": ["r²SCAN single point, 2 runs (6 atoms): 10 s (75 k-points) and 21 s (216 k-points) on 4 vCPUs (Intel Xeon).", "r²SCAN single point with band energies, 2 runs (6 atoms, 75 k-points): 14 s (bands at 12 k-points) and 26 s (bands at 59 k-points) on 4 vCPUs (Intel Xeon).", "r²SCAN+SOC single point with band energies (6 atoms, 75 k-points, with a search for the band edges over many further k-points): 26 s on 16 vCPUs (AMD EPYC).", "Together these used 12 vCPU-minutes."]}}